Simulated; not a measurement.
{"formula": "Cr2O2ClF", "space_group": "Pmm2", "property": "electric field gradients and quadrupole couplings", "method": {"name": "r²SCAN+U+rVV10 (U = 1 eV on Cr)", "program": "dft", "known_error": "In our tests on 74 crystals, none a known magnet or with a U, 83 quadrupole couplings lay typically 10% from the measured ones, but small ones can be far off, and in four salts with nearly degenerate d orbitals Fe's Mössbauer splittings were mostly 1.6 to 3 times too large."}, "notes": ["The gradients are for atoms at rest. Vzz is the tensor's principal value of largest size. A coupling is the size of eQVzz/h, for the isotope's tabulated quadrupole moment Q (Stone, IAEA, INDC(NDS)-0833, 2021). A site's number counts its element's sites in the structure's order.", "The gradients are those of the magnetic state, whose order, uneven filling of the orbitals or slight distortion can give a site a gradient or an asymmetry that the structure's symmetry forbids. Where it makes a site's atoms differ, the largest is given. An NQR line leaves out the hyperfine field of that order, which would split it.", "The remaining notes are on the crystal's structure and ground state.", "In our tests on oxides, the gap in r²SCAN with a U missed measured ones by 0.5 eV on average, and was about as often too wide as too narrow.", "r²SCAN+U+rVV10 can choose the wrong magnetic order, or give one to a crystal that really has none."], "caution": "Some of these results are doubtful; see the notes after them.", "structure": {"cell": {"a": 3.083, "b": 3.871, "c": 6.683}, "sites": [["Cr", "1a", 0, 0, 0], ["Cr", "1d", 0.5, 0.5, 0.2543], ["O", "1b", 0, 0.5, 0.0606], ["O", "1c", 0.5, 0, 0.193], ["Cl", "1b", 0, 0.5, 0.5111], ["F", "1c", 0.5, 0, 0.8197]], "relaxed_in": "r²SCAN+U+rVV10 (U = 1 eV on Cr)", "starting_structure": "a calculated one from the Open Quantum Materials Database"}, "values": {"sites": {"Cr1": {"Vzz_1e21_V_per_m2": 2.14, "asymmetry": 0.72, "isotope": "53Cr", "quadrupole_coupling_size_MHz": 7.75, "highest_NQR_line_MHz": 4.2}, "Cr2": {"Vzz_1e21_V_per_m2": -1.19, "asymmetry": 0.01, "isotope": "53Cr", "quadrupole_coupling_size_MHz": 4.33, "highest_NQR_line_MHz": 2.16}, "O1": {"Vzz_1e21_V_per_m2": 1.73, "asymmetry": 0.87, "isotope": "17O", "quadrupole_coupling_size_MHz": 1.07, "highest_NQR_line_MHz": 0.289}, "O2": {"Vzz_1e21_V_per_m2": -2.37, "asymmetry": 0.51, "isotope": "17O", "quadrupole_coupling_size_MHz": 1.46, "highest_NQR_line_MHz": 0.42}, "Cl": {"Vzz_1e21_V_per_m2": -10.7, "asymmetry": 0.31, "Vzz_axis": "along b", "isotope": "35Cl", "quadrupole_coupling_size_MHz": 21.2, "highest_NQR_line_MHz": 10.8}, "F": {"Vzz_1e21_V_per_m2": 7.84, "asymmetry": 0.84}}}, "ground_state": {"method": "r²SCAN+U+rVV10", "program": "dft", "energy_above_hull_meV_per_atom": 51, "magnetic_order": "ferromagnetic", "kind_of_order_is_decided_in_this_method": false}, "notes_on_the_results": {"notes": ["By Löwdin's projections, Cl's p orbital along the axis of Vzz holds 1.92 electrons, and the two across it 1.74 each on average. These counts move charge from anions to cations, so they compare only between sites with like neighbours, and to about 0.03 electron. In our tests an imbalance of under 0.2 electron followed the gradient poorly.", "Where the asymmetry is near 1, Vzz's sign and axis say little.", "The remaining notes are on the crystal's structure and ground state.", "The magnetic order is undecided, since the lowest states are too close to rank with confidence."]}, "run_times": {"this_property": ["r²SCAN+U+rVV10 single point with electric field gradients (6 atoms, 576 k-points, spin-polarised): 1.9 min on 4 vCPUs (Intel Xeon).", "r²SCAN+U+rVV10 single point (6 atoms, 576 k-points, spin-polarised): 2.5 min on 4 vCPUs (Intel Xeon).", "Together these used 18 vCPU-minutes."]}}